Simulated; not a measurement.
{"formula": "Zn4V2O9", "space_group": "P-3c1", "property": "elastic stiffness", "method": {"name": "r²SCAN, from the stresses under strains of about 1% with the atoms relaxed, at 0 K", "program": "dft", "known_error": "In our tests of r²SCAN on semiconductors and insulators without moments, the bulk modulus was typically 6% from the measured one (167 crystals), and the shear modulus 4%, mostly too high (57)."}, "notes": ["The constants are the independent ones, in Voigt's notation, with x along a and y in the plane of a and b.", "The first three moduli are a polycrystal's, as Hill's means of Reuss's and Voigt's bounds, and they give the sound speeds and the Debye temperature. The hydrostatic bulk modulus is a single crystal's, in the limit of zero pressure. The minimum conductivity is Cahill's estimate of what vibrations alone would carry in the same solid fully disordered, at high temperature, and isn't the crystal's.", "An elastically stable crystal can still have unstable vibrations.", "The remaining notes are on the crystal's structure and ground state.", "The gap in r²SCAN is typically 20 to 30% too narrow, by our tests."], "caution": "Some of these results are doubtful; see the notes after them.", "values": {"bulk_modulus_GPa": 173, "shear_modulus_GPa": 52.2, "young_modulus_GPa": 142, "poisson_ratio": 0.36, "elastically_stable": true, "elastic_constants_GPa": {"C11": 291, "C12": 156, "C13": 97.5, "C33": 283, "C44": 31.9, "C14": 15.7}, "density_g_per_cm3": 5.58, "hydrostatic_bulk_modulus_GPa": 173, "bulk_modulus_bounds_GPa": [173, 174], "shear_modulus_bounds_GPa": [43.9, 60.5], "universal_anisotropy_index": 1.9, "bulk_over_shear_modulus": 3.32, "young_moduli_along_x_y_z_GPa": [182, 182, 240], "linear_compressibilities_along_x_y_z_per_TPa": [1.72, 1.72, 2.35], "longitudinal_sound_speed_km_per_s": 6.6, "transverse_sound_speed_km_per_s": 3.06, "mean_sound_speed_km_per_s": 3.44, "debye_temperature_K": 475, "minimum_lattice_thermal_conductivity_W_per_m_K": 1.5}, "structure": {"cell": {"a": 5.062, "c": 13.608}, "sites": [["Zn", "4d", "1/3", "2/3", 0.0181], ["Zn", "4d", "1/3", "2/3", 0.2943], ["V", "4c", 0, 0, 0.1413], ["O", "6f", 0.2783, 0, 0.25], ["O", "12g", 0.0206, 0.3244, 0.914]], "relaxed_in": "r²SCAN", "starting_structure": "a calculated one from the Alexandria database"}, "ground_state": {"method": "r²SCAN", "program": "dft", "energy_above_hull_meV_per_atom": 62, "magnetic_order": "none"}, "notes_on_the_results": {"notes": ["The crystal is so anisotropic that its polycrystal's shear modulus, and what follows from that, is only a rough guide.", "The remaining notes are on the crystal's structure and ground state.", "Another structure of this formula, a measured one (COD 2002364) in space group P2_1, lies 54 meV per atom below the crystal."]}, "run_times": {"this_property": ["r²SCAN relaxation in a fixed cell for the elastic constants, 5 runs (30 atoms, 72 k-points): from 10 s (2 steps) to 31 s (6 steps) on 16 vCPUs (AMD EPYC), summing to 2.0 min."]}}